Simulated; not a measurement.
{"fragment": "CH2C(C)CH", "formula": "C4H3", "face": "Ru(0001)", "about": "Part of a network of reactions for the thermal atomic layer deposition of Ru on itself. The slab was cut from the crystal at rev-vdW-DF2's lattice (a = 2.711, c = 4.276 Å), and is 6.4 Å thick, with its lowest 50% of atoms held. In rev-vdW-DF2's tests of this slab with Cl, CO and an adatom, a finer k-mesh than the energies' moved an energy of adsorption by up to 0.01 eV (0.5%), a wider cell (where the site was the same) by 0.01 eV (0.6%), and more held layers by 0.07 eV (3.3%), where the percentages are of those energies' mean size.", "method": "Plane-wave PAW DFT. rev-vdW-DF2 made the structures and vibrations, from starts that learned potentials proposed, and r²SCAN+rVV10, optB88-vdW and RPBE are single points on those structures. optB88-vdW is close kin to rev-vdW-DF2, so their agreement shows little, and RPBE has no dispersion, so it binds large fragments too weakly. A star marks what is adsorbed. Each fragment is alone in its cell on a clean face, where a film that grows is crowded and rough. Energies are electronic, with no zero-point energy unless they say so. The slab is Ru64, with its lowest 32 atoms held, in a cell of 1.02 nm² by 22.5 Å, with a dipole correction. Its k-mesh is 2×2 shifted for structures and 3×3 shifted for energies, which are extrapolated from a Gaussian smearing of 0.2 eV. Each energy had a search for lower electronic states. rev-vdW-DF2's also tested for a magnet, and the other methods have spin only where it found one. Free molecules and solids were relaxed in rev-vdW-DF2 too, in cells and meshes of their own, and each method has one cutoff for them and the slab. Atoms count as bonded within 1.22 times the sum of their covalent radii plus 0.1 Å, and hollows of different stacking aren't told apart. Wavenumbers are with the slab held still, so by the reduced mass the stretch of a bond to one of its atoms is too low, by up to about half where that atom is much the lighter.", "search": "The learned potential PET-MAD relaxed 56 starts, which were made by docking it at random sites. It then tried 32 changes to the lowest. Another learned potential relaxed 96 more starts. DFT relaxed 3 of the proposed structures.", "known_errors": ["Against 9 binding energies of H, O and small molecules on Ru, Rh and Ir, derived from measurements, the mean absolute error was 0.33 eV (29% of the mean size) in rev-vdW-DF2, 0.49 (43%) in r²SCAN+rVV10, 0.33 (29%) in optB88-vdW and 0.29 (25%) in RPBE. In rev-vdW-DF2, all of them were too strong. RPBE's error is mostly that of NH₃ and two alkanes, which it binds too weakly or not at all. In rev-vdW-DF2, 7 differences between them of over 0.2 eV (0.61 on average) were 25% off, and 100% had the right sign. So rev-vdW-DF2 missed our pass mark (0.2 eV and 25%, with differences under 50% off and 85% right in sign). Trends between faces are barely tested. No measured case had a halogen, a precursor or a large ligand, or was on Mo or a compound.", "A random 75 early fragments were searched again, about three times as hard and from another seed. In rev-vdW-DF2 that found a state over 0.1 eV lower (3% of a mean formation energy) in 6 of them, by at most 0.8 eV. The larger ones among them had had about 50 to 65 starts on PET-MAD, where later ones have 112."], "first_starts_that_became_something_else_on_PET-MAD": {"CHCCH2C*": 3, "CHCH2CC*": 2, "CH2CCHC*": 2, "CH2CCCH*": 1, "others": 1}, "formation_energy_eV": {"reaction": "4 CH4(g) → CH2C(C)CH* + 6.5 H2(g)", "rev-vdW-DF2": 3.92, "r²SCAN+rVV10": 4.31, "optB88-vdW": 4.07, "RPBE": 5.41, "range": "1.49 eV, 34% of their mean size (0.39 eV without RPBE)", "signs": "agree"}, "in_rev-vdW-DF2": {"bonded": "C to 3 Ru; C to 1 Ru (×2); C to 2 Ru", "bonds_to_the_slab_Å": {"C1–Ru(s)": [1.95, 2.04, 2.15], "C2–Ru(s)": [2.2], "C3–Ru(s)": [2.05, 2.2], "C5–Ru(s)": [2.28]}, "own_bonds_Å": {"C1–C2": 1.44, "C2–C3": 1.49, "C3–H4": 1.1, "C2–C5": 1.42, "C5–H6": 1.09, "C5–H7": 1.09}, "bader_charge_e": -0.85, "bader_charges_e": {"C1": -0.51, "C2": -0.03, "C3": -0.34, "H4": 0.06, "C5": -0.13, "H6": 0.06, "H7": 0.05}, "work_function_eV": {"clean": 5.3, "with_it": 4.89}, "d_band_centre_of_the_bonded_atoms_when_clean_eV": -1.46, "largest_move_of_a_slab_atom_Å": 0.17, "wavenumbers_cm-1": "148 208 299 311 392 486 508 531 609 635 722 851 884 982 1042 1203 1302 1418 3007 3020 3113", "poses_and_their_eV_above_it_on_the_structures_mesh": [["C to 3 Ru; C to 1 Ru (×2); C to 2 Ru", 0.0], ["C to 3 Ru; C to 1 Ru (×2); C to 2 Ru", 0.21], ["C to 3 Ru; C to 1 Ru; C to 2 Ru", 0.42]], "structure_Å": "C1 0.00 0.00 1.27; C2 -1.22 0.17 2.01; C3 -1.64 1.57 1.72; H4 -1.67 2.31 2.53; C5 -2.01 -0.96 2.35; H6 -1.52 -1.86 2.72; H7 -3.04 -0.79 2.70; Ru(s) -1.60 -0.87 0.11; Ru(s) 1.28 -0.85 0.08; Ru(s) -0.15 1.67 0.10; Ru(s) -2.85 1.55 0.07"}, "run_times": ["a search for a fragment's poses with the learned potential PET-MAD (71 atoms): 126 s on 16 vCPUs (AMD EPYC).", "relaxations with a learned potential, and not DFT (71 atoms): 9 s on one shared H100.", "rev-vdW-DF2 relaxation of a slab, 4 runs (64 to 71 atoms): 29 to 80 s each on 16 vCPUs (AMD EPYC).", "rev-vdW-DF2 single point on a slab, with a search for lower electronic states, 3 runs (64 to 71 atoms): 16 to 310 s each on 16 vCPUs (AMD EPYC).", "r²SCAN+rVV10 single point on a slab, with a search for lower electronic states, 2 runs (64 to 71 atoms): 122 to 130 s each on 16 vCPUs (AMD EPYC).", "optB88-vdW single point on a slab, with a search for lower electronic states, 2 runs (64 to 71 atoms): 32 to 39 s each on 16 vCPUs (AMD EPYC).", "RPBE single point on a slab, with a search for lower electronic states, 2 runs (64 to 71 atoms): 24 to 34 s each on 16 vCPUs (AMD EPYC).", "rev-vdW-DF2 force constants of an adsorbate by finite differences in the DFT code, 2 runs (71 atoms): 201 to 252 s each on 16 vCPUs (AMD EPYC)."]}